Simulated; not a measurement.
{"formula": "InGaO3", "space_group": "P6_3/mmc", "property": "the gap, split-off energies, and Rashba and valley splittings of an insulator", "method": {"name": "a study of the band edges with spin–orbit coupling, starting from the crystal as relaxed in r²SCAN", "program": "dft", "settings": {"functional": "r2SCAN"}, "run_in": "r²SCAN with spin–orbit coupling", "as_run": ["The DFT code calculated the crystal again in r²SCAN with spin–orbit coupling, self-consistently and with no atom moved."], "in_general": "The DFT code finds the band edges self-consistently with spin–orbit coupling, on the ground state's structure. A Rashba or other linear coefficient is half the slope at which the spins' branches part, from where time reversal joins them. In r²SCAN, split-off energies lie typically 5% under the measurements in Carrier and Wei (arXiv:cond-mat/0403409). One giant Rashba splitting matches Sakano's photoemission (arXiv:1205.3005). The gaps are too narrow. The DFT code gives the levels and spins. Our own scripts take their differences and slopes, and take the crystal field out of a split-off energy by Hopfield's model."}, "notes": ["The DFT code calculated the crystal again in r²SCAN with spin–orbit coupling, self-consistently and with no atom moved.", "The crystal has an inversion, which with time reversal keeps every level twofold, so no band's spins are split."], "values": {"band_gap_with_spin–orbit_coupling_in_r²SCAN_in_eV": 2.22, "split-off_energy_of_the_valence_edge_in_r²SCAN_in_eV": null, "spin_splitting_at_the_valence_edge_in_r²SCAN_in_meV": 0, "linear_coefficient_of_the_valence_edge's_spin_splitting_in_r²SCAN_in_eV_Å": 0, "share_of_Rashba's_pattern_in_the_valence_edge's_spins_in_r²SCAN_in_%": 0, "share_of_the_valence_edge's_spins_on_one_axis_in_r²SCAN_in_%": null, "overall_share_of_the_valence_edge's_spins_on_one_axis_in_r²SCAN_in_%": null, "split-off_energy_of_the_conduction_edge_in_r²SCAN_in_eV": null, "spin_splitting_at_the_conduction_edge_in_r²SCAN_in_meV": 0, "linear_coefficient_of_the_conduction_edge's_spin_splitting_in_r²SCAN_in_eV_Å": 0, "share_of_Rashba's_pattern_in_the_conduction_edge's_spins_in_r²SCAN_in_%": 0, "share_of_the_conduction_edge's_spins_on_one_axis_in_r²SCAN_in_%": null, "overall_share_of_the_conduction_edge's_spins_on_one_axis_in_r²SCAN_in_%": null, "valley_splitting_of_the_valence_edge_in_r²SCAN_in_meV": 0}, "structure": {"cell": {"a": 3.321, "c": 12.045}, "sites": [["In", "2a", 0, 0, 0], ["Ga", "2c", "1/3", "2/3", 0.25], ["O", "2b", 0, 0, 0.25], ["O", "4f", "1/3", "2/3", 0.0875]], "relaxed_in": "r²SCAN", "starting_structure": "a measured one from the Crystallography Open Database"}, "notes_on_the_results": {"notes": ["Band gap with the coupling: 2.22 eV, indirect, from a point near k = (0.25, 0, 0) to Γ, against 2.22 eV without it. Here k is in the reciprocal axes of the conventional cell.", "Without the coupling, neither edge is a threefold level that lies clear of the other bands, so no split-off energy is given."]}, "run_times": {"this_calculation": ["r²SCAN+SOC single point with band energies (10 atoms, 98 k-points, with a search for the band edges over many further k-points): 4 s on 16 vCPUs (AMD EPYC)."]}}